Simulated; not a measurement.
{"fragment": "tmm", "formula": "C4H6", "covered_by": "O*, 10 in the cell, or 9.8 a nm²", "abbreviations": {"tmm": "trimethylenemethane, C4H6"}, "face": "Ru(0001)", "about": "Part of a network of reactions for the thermal atomic layer deposition of Ru on itself. The slab was cut from the crystal at rev-vdW-DF2's lattice (a = 2.711, c = 4.276 Å), and is 6.4 Å thick, with its lowest 50% of atoms held. In rev-vdW-DF2's tests of this slab with Cl, CO and an adatom, a finer k-mesh than the energies' moved an energy of adsorption by up to 0.01 eV (0.5%), a wider cell (where the site was the same) by 0.01 eV (0.6%), and more held layers by 0.07 eV (3.3%), where the percentages are of those energies' mean size.", "method": "Plane-wave PAW DFT in our DFT code. rev-vdW-DF2 made the structures and vibrations, from starts that learned potentials proposed, and r²SCAN+rVV10, optB88-vdW and RPBE are single points on those structures. optB88-vdW is close kin to rev-vdW-DF2, so their agreement shows little. RPBE has no dispersion, so it binds large fragments too weakly, to the slab and to each other. A star marks what is adsorbed. Energies are electronic, with no zero-point energy unless they say so. PET-MAD ran with D3 dispersion. The slab is Ru64, with its lowest 32 atoms held, in a cell of 1.02 nm² by 22.5 Å, with a dipole correction. Its k-mesh is 2×2 shifted for structures and 3×3 shifted for energies, which are extrapolated from a Gaussian smearing of 0.2 eV. Each energy had a search for lower electronic states. rev-vdW-DF2's also tested for a magnet, and the other methods have spin only where it found one. In a bond or a structure the slab's atoms are marked (s) and the layer's (l), and z is from the slab's highest atom under the layer alone. Atoms count as bonded within 1.22 times the sum of their covalent radii plus 0.1 Å, and hollows of different stacking aren't told apart. Wavenumbers are with the slab held still, so by the reduced mass the stretch of a bond to one of its atoms is too low, by up to about half where that atom is much the lighter. The layer is held still too, so the stretch of a heavy atom's bond to one of its light atoms can be several times too low. The layer's copies are spectators, and whatever the equation names is added to them. Every structure has that same count, which stay whole on the slab but are arranged anew, and its energy is taken against the layer alone, as its own search arranged it, which needn't be the lowest way. What is added can squeeze the spectators into the rest of a small cell, which can cost more than on a wide face at this coverage. Only a metal atom that is added, bare or in a complex, may bond to spectators, and not if one of its ligands is their like. Any other bond to one counts as another species, and so as another step. Whether such a layer would form, or last at a process's temperature, isn't tested here.", "the_layer_alone_in_rev-vdW-DF2": {"copies_by_their_bonds": {"O to 3 Ru": 10}}, "known_errors": ["Against 9 binding energies of H, O and small molecules on Ru, Rh and Ir, derived from measurements, the mean absolute error was 0.33 eV (29% of the mean size) in rev-vdW-DF2, 0.49 (43%) in r²SCAN+rVV10, 0.33 (29%) in optB88-vdW and 0.29 (25%) in RPBE. In rev-vdW-DF2, all of them were too strong. RPBE's error is mostly that of NH₃ and two alkanes, which it binds too weakly or not at all. In rev-vdW-DF2, 7 differences between them of over 0.2 eV (0.61 on average) were 25% off, and 100% had the right sign. So rev-vdW-DF2 missed our pass mark (0.2 eV and 25%, with differences under 50% off and 85% right in sign). Trends between faces are barely tested. No measured case had a halogen, a precursor or a large ligand, or was on Mo or a compound.", "That check is of clean faces. Among spectators only two values were checked, water's binding among O on Ru and CO's barrier to burning among O on Rh (with 0.44 of a layer, against the measured 0.5), and the mean absolute error was 0.18 eV (20% of the mean size) in rev-vdW-DF2, 0.33 (37%) in r²SCAN+rVV10, 0.18 (21%) in optB88-vdW and 0.27 (30%) in RPBE. These are too few for a pass.", "A lower arrangement may exist. A fragment that is no step's reactant has seldom had such a start.", "Of 161 random states and tops on covered faces, a search twice as long from another seed found one lower by over 0.1 eV for 29 (18%), by 1.12 eV at most, and only a higher one for 25. It found one for 1 of the 2 that had none.", "In 14 random cases with no spin in the narrower cells, VASP's r²SCAN+rVV10 gave the saddles' heights over their two ends within 0.008 eV of this program's on average (1.0% of their mean size), and 0.04 eV at worst."], "search": "The learned potential PET-MAD relaxed 56 starts, and then 32 changes to the lowest. Some were set aside, as it bonded to a spectator (9 starts); it broke up (3 starts). Another learned potential relaxed the lowest again. DFT relaxed 2 of the proposed structures.", "reaction": "4 CH4(g) → tmm* + 5 H2(g)", "its_energy_eV": {"covered": {"rev-vdW-DF2": 2.49, "r²SCAN+rVV10": 2.61, "optB88-vdW": 2.53, "RPBE": 4.56, "range": "2.07 eV, 68% of their mean size (0.12 eV without RPBE)", "signs": "agree"}, "clean": {"rev-vdW-DF2": 2.09, "r²SCAN+rVV10": 2.3, "optB88-vdW": 2.14, "RPBE": 3.77}}, "rise_from_the_clean_face_eV": {"rev-vdW-DF2": 0.4, "r²SCAN+rVV10": 0.31, "optB88-vdW": 0.39, "RPBE": 0.79, "range": "0.48 eV, 102% of their mean size (0.09 eV without RPBE)", "signs": "agree"}, "in_rev-vdW-DF2": {"bonded": "C to 1 Ru (×3)", "bonded_on_the_clean_face": "C to 1 Ru (×3)", "bonds_to_the_slab_Å": {"C1–Ru(s)": [2.17], "C5–Ru(s)": [2.17], "C8–Ru(s)": [2.17]}, "own_bonds_Å": {"C1–C4": 1.45, "C4–C5": 1.45, "C4–C8": 1.45}, "bader_charge_e": -0.16, "bader_charges_e": {"C1": -0.16, "C4": -0.05, "C5": -0.16, "C8": -0.16}, "work_function_eV": {"the_layer_alone": 6.38, "with_it": 5.7}, "wavenumbers_cm-1": "166 167 192 346 410 411 444 445 626 724 763 764 856 939 940 992 1007 1015 1016 1303 1304 1425 1426 1442 2995 2998 3002 3077 3079 3080", "to_the_nearest_spectators_Å": ["H6–O(l) 2.36", "H2–O(l) 2.37", "H9–O(l) 2.37"], "structure_Å": "C1 0.00 0.00 2.05; H2 0.91 -0.47 2.42; H3 -0.92 -0.47 2.42; C4 0.00 1.45 2.05; C5 -1.25 2.18 2.04; H6 -1.20 3.21 2.42; H7 -2.12 1.62 2.42; C8 1.26 2.17 2.05; H9 2.12 1.61 2.42; H10 1.21 3.20 2.42; Ru(s) 0.00 -0.12 -0.12; Ru(s) -1.35 2.23 -0.12; Ru(s) 1.36 2.23 -0.12; O(l) -1.35 5.23 1.20; O(l) 2.60 -1.61 1.20; O(l) 3.95 0.73 1.20"}, "run_times": ["a search for a fragment's layers with the learned potential PET-MAD (82 atoms): 707 s on 16 vCPUs (AMD EPYC).", "anneals by molecular dynamics, and relaxations with a learned potential, and not DFT (74 atoms): 107 s on one shared H100.", "relaxations with a learned potential, and not DFT, 2 runs (74 to 84 atoms): 1 s each on one shared H100.", "rev-vdW-DF2 relaxation of a slab in our DFT code, 6 runs (74 to 84 atoms): 36 to 111 s each on 16 vCPUs (AMD EPYC).", "rev-vdW-DF2 single point on a slab in our DFT code, with a search for lower electronic states, 3 runs (74 to 84 atoms): 18 to 334 s each on 16 vCPUs (AMD EPYC, Intel Xeon).", "a search for a fragment's poses with the learned potential PET-MAD (74 atoms): 191 s on 16 vCPUs (AMD EPYC).", "a search for a fragment's poses among spectators with the learned potential PET-MAD (84 atoms): 170 s on 16 vCPUs (Intel Xeon).", "r²SCAN+rVV10 single point on a slab in our DFT code, with a search for lower electronic states, 2 runs (74 to 84 atoms): 125 to 145 s each on 16 vCPUs (AMD EPYC).", "optB88-vdW single point on a slab in our DFT code, with a search for lower electronic states, 2 runs (74 to 84 atoms): 40 to 119 s each on 16 vCPUs (AMD EPYC, Intel Xeon).", "RPBE single point on a slab in our DFT code, with a search for lower electronic states, 2 runs (74 to 84 atoms): 33 to 187 s each on 16 vCPUs (AMD EPYC, Intel Xeon).", "rev-vdW-DF2 force constants of an adsorbate by finite differences in our DFT code, 2 runs (84 atoms): 790 to 1,088 s each on 16 vCPUs (Intel Xeon)."]}